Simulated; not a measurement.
{"formula": "Ca5Cu", "space_group": "Pmma", "property": "relaxed structure and formation energy", "method": {"name": "r²SCAN", "program": "dft", "known_error": "On alloys and other crystals with few anions or none in our tests, it missed measured formation enthalpies by 0.05 eV per atom and volumes by 1.5% on average. Its competing phases and elements may have used any of our builds. Put on one zero, their energies agreed within 0.13 meV per atom in nine of ten, but about one magnetic run in fifty ended in another state."}, "notes": ["A learned potential took the relaxation's first steps, and DFT finished it. No distortion of lower symmetry was looked for, except any that an order of spins or orbitals brings, so the crystal may be unstable against one.", "The hull is built from a list of measured and predicted phases of these elements, in the same method. Most of those were relaxed by a learned potential and then loosely by DFT, which in a few left the potential's cell as it was.", "In our tests the cohesive energies of 22 transition metals missed by 0.4 eV per atom on average, and a compound carries its elements' errors in proportion.", "The states at the Fermi level are averaged over about 0.1 eV.", "A label such as Ca1 counts that element's sites, in the structure's order.", "The formation energy is relative to fcc Ca and fcc Cu.", "Our list of phases has no other structure of this formula, so none was compared."], "caution": "Some of these results are doubtful; see the notes after them.", "values": {"formation_energy_eV_per_atom": 0.007, "energy_above_hull_meV_per_atom": 49, "cohesive_energy_eV_per_atom": 2.38, "band_gap_eV": 0.0, "states_at_fermi_level_per_eV_per_atom": 0.8, "unenhanced_sommerfeld_coefficient_mJ_per_K2_per_mol_of_atoms": 1.89, "density_g_per_cm3": 2.02, "volume_Å3_per_atom": 36.17, "magnetic_order": "ferromagnetic", "kind_of_order_is_decided_in_this_method": false, "net_moment_μB_per_formula_unit": 0.74, "dimensions_of_bonding": 3, "is_polar": false, "nearest_neighbours_Å": {"Ca–Cu": 3.05, "Ca–Ca": 3.49}, "neighbours": {"Ca1": "2 Cu at 3.21 Å and 8 Ca (4 at 3.49 and 4 at 3.71 Å)", "Ca2": "12 Ca at 3.88 to 4.24 Å and 1 Cu at 3.93 Å", "Ca3": "2 Cu at 3.05 Å (88° apart) and 8 Ca (4 at 3.49, 2 at 3.88 and 2 at 3.93 Å)", "Ca4": "2 Cu at 3.10 Å (86° apart) and 12 Ca at 3.71 to 4.30 Å", "Cu": "9 Ca (8 at 3.05 to 3.21 and 1 at 3.93 Å)"}, "lowest_mixture_of_other_formulas": [{"formula": "Ca2Cu", "space_group": "Pnma", "share_of_atoms": 0.5, "formation_energy_eV_per_atom": -0.084, "structure_is_from": "the Materials Project"}, {"formula": "Ca", "share_of_atoms": 0.5}], "energy_above_that_mixture_meV_per_atom": 49}, "structure": {"cell": {"a": 10.921, "b": 4.237, "c": 9.381}, "sites": [["Ca", "2a", 0, 0, 0], ["Ca", "2e", 0.25, 0, 0.4012], ["Ca", "2f", 0.25, 0.5, 0.0551], ["Ca", "4j", 0.0765, 0.5, 0.6881], ["Cu", "2e", 0.25, 0, 0.8206]], "relaxed_in": "r²SCAN", "before_relaxation": {"source": "a calculated one from the Alexandria database", "space_group": "Pmma", "cell": {"a": 10.826, "b": 4.346, "c": 9.152}, "sites": [["Ca", "2a", 0, 0, 0], ["Ca", "2e", 0.25, 0, 0.4052], ["Ca", "2f", 0.25, 0.5, 0.0568], ["Ca", "4j", 0.0727, 0.5, 0.6882], ["Cu", "2e", 0.25, 0, 0.8136]]}}, "notes_on_the_results": {"notes": ["The relaxed crystal is itself among the listed phases, one from Alexandria.", "The magnetic order is undecided, since a rougher run with opposed spins, which are slight within the atomic spheres, ended near or below parallel spins and wasn't followed up. DFT often gives a metal weak moments that the real one lacks, so this one's may not be real."]}, "run_times": {"relaxation_and_ground_state": ["The learned potential PET-MAD, first guess at the structure, which DFT may not use (12 atoms): 17 s on 4 vCPUs (AMD EPYC).", "r²SCAN single point, 6 runs (12 atoms): from 17 s (84 k-points, light settings) to 65 s (84 k-points, spin-polarised, light settings) on 4 vCPUs (AMD EPYC), summing to 4.8 min.", "r²SCAN single point, 5 runs (spin-polarised, light settings): from 18 s (12 atoms, 96 k-points) to 80 s (24 atoms, 48 k-points) on 16 vCPUs (AMD EPYC), summing to 4.3 min.", "r²SCAN relaxation, 5 runs (12 atoms): from 17 s (96 k-points, 5 steps) to 67 s (216 k-points, spin-polarised, 4 steps) on 16 vCPUs (AMD EPYC), summing to 3.3 min.", "r²SCAN single point with band energies (12 atoms, 216 k-points, bands at 116 k-points, spin-polarised): 64 s on 16 vCPUs (AMD EPYC).", "Together these used 2.7 vCPU-hours."]}}